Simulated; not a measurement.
{"formula": "Ca2CuPdN2", "space_group": "Pmmm", "property": "relaxed structure and formation energy", "method": {"name": "r²SCAN", "program": "dft", "known_error": "On compounds other than oxides and halides in our tests, it missed measured formation enthalpies by 0.06 eV per atom and volumes by 1.6% on average. Its competing phases and elements may have used any of our builds. Put on one zero, their energies agreed within 0.13 meV per atom in nine of ten, but about one magnetic run in fifty ended in another state."}, "notes": ["A learned potential took the relaxation's first steps, and DFT finished it. No distortion of lower symmetry was looked for, except any that an order of spins or orbitals brings, so the crystal may be unstable against one.", "The hull is built from a list of measured and predicted phases of these elements, in the same method. Most of those were relaxed by a learned potential and then loosely by DFT, which in a few left the potential's cell as it was.", "In our tests the cohesive energies of 22 transition metals missed by 0.4 eV per atom on average, and a compound carries its elements' errors in proportion.", "The states at the Fermi level are averaged over about 0.1 eV.", "A label such as N1 counts that element's sites, in the structure's order.", "Our list of phases has no other structure of this formula, so none was compared."], "values": {"formation_energy_eV_per_atom": -0.638, "energy_above_hull_meV_per_atom": 32, "cohesive_energy_eV_per_atom": 4.26, "band_gap_eV": 0.0, "states_at_fermi_level_per_eV_per_atom": 0.33, "unenhanced_sommerfeld_coefficient_mJ_per_K2_per_mol_of_atoms": 0.78, "density_g_per_cm3": 4.85, "volume_Å3_per_atom": 15.87, "magnetic_order": "none", "dimensions_of_bonding": 3, "is_polar": false, "nearest_neighbours_Å": {"Cu–N": 1.83, "Pd–N": 1.91, "Ca–N": 2.52}, "neighbours": {"Ca": "4 N (2 at 2.52 and 2 at 2.54 Å), 4 Cu at 3.13 Å and 4 Pd at 3.16 Å [CaN₄ tetrahedron, angles 93 to 117°]", "Cu": "2 N at 1.83 Å (180° apart) and 8 Ca at 3.13 Å", "Pd": "2 N at 1.91 Å (180° apart) and 8 Ca at 3.16 Å", "N1": "2 Pd at 1.91 Å (180° apart) and 4 Ca at 2.52 Å [NPd₂Ca₄ octahedron, angles 87 to 93°]", "N2": "2 Cu at 1.83 Å (180° apart) and 4 Ca at 2.54 Å [NCu₂Ca₄ octahedron, angles 83 to 97°]"}, "shortest_distances_of_other_pairs_Å": {"Ca–Ca": 3.36, "Cu–Pd": 3.41, "Cu–Cu": 3.66, "Pd–Pd": 3.66}, "lowest_mixture_of_other_formulas": [{"formula": "CaCuN", "space_group": "P4_2/mmc", "share_of_atoms": 0.5, "formation_energy_eV_per_atom": -0.658, "structure_is_from": "Alexandria"}, {"formula": "CaN2", "space_group": "I4/mmm", "share_of_atoms": 0.25, "formation_energy_eV_per_atom": -0.648, "structure_is_from": "the Materials Project"}, {"formula": "CaPd2", "space_group": "Fd-3m", "share_of_atoms": 0.25, "formation_energy_eV_per_atom": -0.716, "structure_is_from": "the Materials Project"}], "energy_above_that_mixture_meV_per_atom": 32}, "structure": {"cell": {"a": 3.665, "b": 3.814, "c": 6.815}, "sites": [["Ca", "2q", 0, 0, 0.2464], ["Cu", "1f", 0.5, 0.5, 0], ["Pd", "1h", 0.5, 0.5, 0.5], ["N", "1d", 0.5, 0, 0.5], ["N", "1e", 0, 0.5, 0]], "relaxed_in": "r²SCAN", "before_relaxation": {"source": "a calculated one from the Open Quantum Materials Database", "space_group": "Pmmm", "cell": {"a": 3.686, "b": 3.838, "c": 6.789}, "sites": [["Ca", "2q", 0, 0, 0.2465], ["Cu", "1f", 0.5, 0.5, 0], ["Pd", "1h", 0.5, 0.5, 0.5], ["N", "1d", 0.5, 0, 0.5], ["N", "1e", 0, 0.5, 0]]}}, "notes_on_the_results": {"notes": ["Through its 4 N, Ca shares edges with 2 Ca, and corners with 8 Ca (Ca–N–Ca 93 to 180°). That count leaves out Cu and Pd.", "The formation energy is relative to fcc Ca, fcc Cu, fcc Pd (ferromagnetic in r²SCAN, unlike the real metal; the moments lower that metal by about 10 meV per Pd atom) and N₂ molecules.", "No lower state came from starting with parallel or opposed spins."]}, "run_times": {"relaxation_and_ground_state": ["The learned potential PET-MAD, first guess at the structure, which DFT may not use (6 atoms): 8 s on 4 vCPUs (AMD EPYC).", "r²SCAN single point, 12 runs: from 5 s (6 atoms, 100 k-points, spin-polarised) to 26 s (12 atoms, 168 k-points, spin-polarised, light settings) on 4 vCPUs (AMD EPYC), summing to 2.8 min.", "r²SCAN relaxation (6 atoms, 392 k-points, 5 steps): 12 s on 4 vCPUs (AMD EPYC).", "r²SCAN relaxation (6 atoms, 900 k-points, 5 steps): 12 s on 16 vCPUs (Intel Xeon).", "r²SCAN single point with band energies (6 atoms, 450 k-points, bands at 390 k-points): 7 s on 16 vCPUs (AMD EPYC).", "Together these used 17 vCPU-minutes."]}}